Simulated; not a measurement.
{"formula": "Ta2VSe2S4", "space_group": "R3m", "property": "Bader charges", "method": {"name": "r²SCAN+rVV10, with Bader's analysis of the density", "program": "our DFT code", "known_error": "In our tests on over 100 crystals, our DFT code's and VASP's mean charges of an element differed by 0.01 e in the median, and by about 0.3 e at most, in perchlorates, where our DFT code's match a calculation with all the electrons."}, "notes": ["A Bader charge is not an oxidation state: in a salt it's usually smaller, and in an alloy it also counts how the atoms share the space.", "Our own script averages the atoms' charges, and gives any maximum of the density on a bond between two like atoms of a non-metal or metalloid to those atoms.", "The values leave out spin–orbit coupling.", "The remaining notes are on the crystal's structure and ground state.", "Without a U, r²SCAN+rVV10 can turn an insulating sulfide or selenide with moments into a metal, as r²SCAN did GaV₄S₈ in our tests, though most such metals had no gap in HSE06 either.", "r²SCAN+rVV10 can give a metal moments that are too large, or that the real one lacks, and can choose the wrong order."], "caution": "Some of these results are doubtful; see the notes after them.", "values": {"mean_charges_e": null}, "structure": {"cell": {"a": 3.328, "c": 56.117}, "sites": [["Ta", "3a", 0, 0, 0], ["Ta", "3a", 0, 0, 0.4433], ["V", "3a", 0, 0, 0.2211], ["Se", "3a", 0, 0, 0.8596], ["Se", "3a", 0, 0, 0.9159], ["S", "3a", 0, 0, 0.0822], ["S", "3a", 0, 0, 0.1377], ["S", "3a", 0, 0, 0.3056], ["S", "3a", 0, 0, 0.361]], "relaxed_in": "r²SCAN+rVV10", "starting_structure": "a calculated one from the Alexandria database"}, "ground_state": {"method": "r²SCAN+rVV10", "program": "our DFT code", "energy_above_hull_meV_per_atom": 30, "magnetic_order": "ferromagnetic", "kind_of_order_is_decided_in_this_method": false}, "notes_on_the_results": {"notes": ["A run for this analysis departs from the ground state's: a moment differs by 0.47 μB. So one of the two isn't converged, or they are in different states. For that reason its figures, which follow, don't count as the crystal's values.", "Bader charges, in e, as each element's mean: Ta +1.86, V +1.36, Se −0.66 and S −0.94.", "The atoms' regions have mean volumes, in Å³, of: Ta 12.6, V 9.8, Se 25.6 and S 23.3.", "The remaining notes are on the crystal's structure and ground state.", "The crystal's relaxation began in space group P3m1 with 9 atoms in the primitive cell, and didn't keep that symmetry.", "The magnetic order is undecided, since the lowest states are too close to rank with confidence."]}, "run_times": {"this_property": ["Our DFT code, r²SCAN+rVV10 single point with Bader charges (9 atoms, 512 k-points, spin-polarised): 3.5 min on 16 vCPUs (AMD EPYC)."]}}